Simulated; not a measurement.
{"formula": "ZrTi2AgN", "space_group": "P4/mmm", "property": "a calculation that gave no result", "of": {"calculation": "magnetocrystalline anisotropy", "settings": {"functional": "r2SCAN", "self-consistent": false}}, "method": {"name": "magnetocrystalline anisotropy, for the crystal as relaxed in r²SCAN", "program": "dft"}, "notes": ["The remaining notes are on the crystal's structure and ground state.", "r²SCAN can give a metal moments that are too large, or that the real one lacks, and can choose the wrong order."], "structure": {"cell": {"a": 4.144, "c": 4.483}, "sites": [["Zr", "1a", 0, 0, 0], ["Ti", "2e", 0, 0.5, 0.5], ["Ag", "1c", 0.5, 0.5, 0], ["N", "1b", 0, 0, 0.5]], "relaxed_in": "r²SCAN", "starting_structure": "a calculated one from the Alexandria database"}, "ground_state": {"method": "r²SCAN", "program": "dft", "energy_above_hull_meV_per_atom": 75, "magnetic_order": "antiferromagnetic"}, "notes_on_the_results": {"notes": ["The anisotropy is not settled, since the spins' response to spin–orbit coupling could not be solved."]}, "run_times": {"this_calculation": ["r²SCAN single point with force-theorem magnetic anisotropy, stopped by an error (10 atoms, 405 k-points, spin-polarised): 19 s on 16 vCPUs (AMD EPYC)."]}}